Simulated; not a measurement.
{"formula": "SrCaPd2Zn", "space_group": "Imm2", "property": "orbital make-up of the electronic states", "method": {"name": "r²SCAN, with Löwdin's projections of the states", "program": "our DFT code", "known_error": "In our tests on 61 crystals, our DFT code and VASP agreed within 0.05 eV on a centre and 1 point on a share nine times in ten, but another choice of orbitals often changes a share by 10 to 60% of itself, and typically moves a centre by 0.1 eV, or by 0.3 for an early metal's d and 0.7 for a metal's p."}, "notes": ["Our DFT code projects the states on free atoms' orbitals, made orthogonal by Löwdin's method, and our own script averages over energy, so counts and shares are approximate.", "A shell's centre is the mean energy of the middle 80% of its filled states, over all its element's atoms, and its marks are the means around their 10% and 90% points. Its count includes its share of the bonds, so a formally empty shell has one too.", "In our tests against measurement (in arXiv:1505.05245 and arXiv:2007.11150), r²SCAN put the d states of Zn and Cd 1.6 to 3.2 eV too high.", "Energies are from the Fermi level, and states are counted down to −12 eV, or −17 for Zn 3d. A shell may have gaps between its marks, so its centre is a mean and needn't be a level. Weight in a distant band can pull a mark far out, and the centre too.", "Densities of states are of both spins, and are converged to about 5%, except beside narrow peaks and in dips. Those at the Fermi level are averaged over about 0.1 eV, so beside a steep edge they take in its tail.", "The empty d shells of Sr and Ca are projected on for the shares, and not for the counts.", "The d shells of Sr and Ca are wide enough to take in part of the neighbours' states, so their weight at the Fermi level can be too high."], "caution": "Some of these results are doubtful; see the notes after them.", "structure": {"cell": {"a": 4.316, "b": 5.781, "c": 9.06}, "sites": [["Sr", "2a", 0, 0, 0], ["Ca", "2a", 0, 0, 0.3932], ["Pd", "4d", 0, 0.2513, 0.6985], ["Zn", "2b", 0, 0.5, 0.1973]], "relaxed_in": "r²SCAN", "starting_structure": "a calculated one from the Open Quantum Materials Database"}, "values": {"filled_shells": {"Pd 4d": {"electrons_per_atom": 9.6, "centre_eV": -3.01, "lower_mark_eV": -3.9, "upper_mark_eV": -2.1}, "Zn 3d": {"electrons_per_atom": 10.0, "centre_eV": -7.31, "lower_mark_eV": -7.4, "upper_mark_eV": -7.2}}, "states_at_the_fermi_level_per_eV_per_atom": 0.43, "mean_states_per_eV_per_atom_in_ranges_from_the_fermi_level": {"−1.5 to 0 eV": 0.34, "−0.3 to 0 eV": 0.41, "0 to 0.3 eV": 0.41, "0 to 1.5 eV": 0.56}, "shares_at_the_fermi_level_percent": {"Sr 4d": 25, "Ca 3d": 15, "Pd 4d": 11, "the rest": 49}, "states_at_the_fermi_level_per_eV_per_atom_of_its_element": {"Sr 4d": 0.53, "Ca 3d": 0.33, "Pd 4d": 0.11, "Zn 3d": 0.008}}, "ground_state": {"method": "r²SCAN", "program": "our DFT code", "energy_above_hull_meV_per_atom": 8, "magnetic_order": "none"}, "notes_on_the_results": {"notes": ["Within 1.5 eV of the Fermi level the density of states, per eV and atom and averaged over about 0.1 eV, is highest (0.90) at the upper end of that range. Within 1.5 eV of the Fermi level it is lowest (0.30) at −0.65 eV.", "The rest of the states lies in shells that aren't named, such as most elements' outer s, or in no orbital, as between the atoms. At the Fermi level it is so large that the named shells are a poor description. Most metals' empty p shells aren't projected on, so their neighbours' counts and shares take in part of that weight."]}, "run_times": {"this_property": ["Our DFT code, r²SCAN single point with density of states, 2 runs (5 atoms, 9×9×9 k-mesh, 17×17×17 k-mesh for the density of states): 45 to 48 s each on 16 vCPUs (AMD EPYC).", "Of these, the runs added for the analysis of the shells (methods run: r²SCAN) used 12 vCPU-minutes.", "Of these, the runs added for the analysis of the Fermi level (methods run: r²SCAN) used 13 vCPU-minutes.", "A calculation may also rest on runs that weren't added for it."]}}